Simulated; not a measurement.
{"formula": "Ba3P2", "space_group": "Ia-3", "property": "spin–orbit splittings at the band edges", "method": {"name": "r²SCAN with spin–orbit coupling", "program": "dft", "known_error": "In our tests on 11 semiconductors with no atom heavier than tellurium, r²SCAN's split-off energies were typically 5% under the measured ones (in Carrier and Wei, arXiv:cond-mat/0403409), while its gaps are usually too narrow, and its spin splittings have had only one test against measurement (Sakano et al., arXiv:1205.3005)."}, "notes": ["The bands, and so the gap, were made self-consistent with spin–orbit coupling, with no atom moved.", "The crystal has an inversion, which with time reversal keeps every level twofold, so no band's spins are split.", "The remaining notes are on the crystal's structure and ground state.", "The gap in r²SCAN+rVV10 is typically 20 to 30% too narrow, by our tests."], "caution": "Some of these results are doubtful; see the notes after them.", "values": {"r²SCAN_gap_without_the_coupling_eV": 1.29, "r²SCAN_gap_with_the_coupling_eV": 1.25, "valence_top_at": "Γ", "conduction_bottom_at": "Γ", "valence_spin_splitting_meV": 0, "valence_spin_splitting_coefficient_α_eV_Å": 0, "conduction_spin_splitting_meV": 0, "conduction_spin_splitting_coefficient_α_eV_Å": 0}, "structure": {"cell": {"a": 14.978}, "sites": [["Ba", "48e", 0.0951, 0.1402, 0.6324], ["P", "8a", 0, 0, 0], ["P", "24d", 0.2913, 0, 0.25]], "relaxed_in": "r²SCAN+rVV10", "starting_structure": "a guess, made by putting other elements into another crystal's structure, and relaxing or resizing it with learned potentials"}, "ground_state": {"method": "r²SCAN+rVV10", "program": "dft", "energy_above_hull_meV_per_atom": 65, "magnetic_order": "none"}, "notes_on_the_results": {"notes": ["Without the coupling, the valence edge at Γ is a threefold level. With it, the second pair of levels there lies 21 meV lower than the first, and the third 21 meV lower. The closest fit to one threefold level has a split-off energy of 21 meV, with the reverse of the coupling's sign in p orbitals. That doesn't count as a value, since without the coupling another level lies only 47 meV beyond it, and may be among those pairs.", "Without the coupling, the conduction edge isn't a threefold level that lies clear of the other bands, so it gets no split-off energy.", "The remaining notes are on the crystal's structure and ground state.", "The crystal lies 65 meV per atom above another structure of this formula, one from the Materials Project in space group I-42d."]}, "run_times": {"this_property": ["r²SCAN single point (40 atoms, 2×2×2 k-mesh): 18 s on 4 vCPUs (AMD EPYC).", "r²SCAN single point (40 atoms, 3×3×3 k-mesh): 16 s on 16 vCPUs (Intel Xeon).", "r²SCAN single point with band energies, 2 runs (40 atoms, 2×2×2 k-mesh): 9 s (bands at 2 k-points) and 12 s (bands at 7 k-points) on 16 vCPUs (AMD EPYC).", "r²SCAN+SOC single point with band energies (40 atoms, 2×2×2 k-mesh, with a search for the band edges over many further k-points): 1.9 min on 16 vCPUs (Intel Xeon).", "Together these used 42 vCPU-minutes."]}}